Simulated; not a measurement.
{"formula": "V12RhGe3", "space_group": "Pmmm", "property": "relaxed structure and formation energy", "method": {"name": "r²SCAN", "program": "dft", "known_error": "On alloys and other crystals with few anions or none in our tests, it missed measured formation enthalpies by 0.05 eV per atom and volumes by 1.5% on average. Its competing phases and elements may have used any of our builds. Put on one zero, their energies agreed within 0.13 meV per atom in nine of ten, but about one magnetic run in fifty ended in another state."}, "notes": ["A learned potential took the relaxation's first steps, and DFT finished it. No distortion of lower symmetry was looked for, except any that an order of spins or orbitals brings, so the crystal may be unstable against one.", "The hull is built from a list of measured and predicted phases of these elements, in the same method. Most of those were relaxed by a learned potential and then loosely by DFT, which in a few left the potential's cell as it was.", "In our tests the cohesive energies of 22 transition metals missed by 0.4 eV per atom on average, and a compound carries its elements' errors in proportion.", "The states at the Fermi level are averaged over about 0.1 eV.", "A label such as V1 counts that element's sites, in the structure's order.", "The formation energy is relative to bcc V, fcc Rh and diamond Ge.", "Our list of phases has no other structure of this formula, so none was compared."], "values": {"formation_energy_eV_per_atom": -0.374, "energy_above_hull_meV_per_atom": 5, "cohesive_energy_eV_per_atom": 4.95, "band_gap_eV": 0.0, "states_at_fermi_level_per_eV_per_atom": 0.99, "unenhanced_sommerfeld_coefficient_mJ_per_K2_per_mol_of_atoms": 2.34, "density_g_per_cm3": 7.29, "volume_Å3_per_atom": 13.28, "magnetic_order": "none", "dimensions_of_bonding": 3, "is_polar": false, "nearest_neighbours_Å": {"V–V": 2.25, "V–Ge": 2.62, "V–Rh": 2.62}, "neighbours": {"V1 and V3": "10 V (2 at 2.25 to 2.38 and 8 at 2.88 to 2.93 Å), 2 Rh at 2.62 to 2.64 Å and 2 Ge at 2.66 to 2.68 Å", "V2 and V4": "10 V (2 at 2.33 to 2.48 and 8 at 2.88 to 2.91 Å) and 4 Ge at 2.62 to 2.67 Å", "V5": "10 V (2 at 2.36 to 2.37 and 8 at 2.88 to 2.93 Å), 3 Ge at 2.65 Å and 1 Rh at 2.65 Å", "Rh": "12 V (4 at 2.62, 4 at 2.64 and 4 at 2.65 Å) [icosahedron]", "Ge1 and Ge2": "12 V at 2.62 to 2.68 Å [icosahedron]"}, "lowest_mixture_of_other_formulas": [{"formula": "V3Ge", "space_group": "Pm-3n", "share_of_atoms": 0.75, "formation_energy_eV_per_atom": -0.384, "structure_is_from": "the Materials Project"}, {"formula": "V3Rh", "space_group": "Pm-3n", "share_of_atoms": 0.25, "formation_energy_eV_per_atom": -0.365, "structure_is_from": "the Materials Project"}], "energy_above_that_mixture_meV_per_atom": 5}, "structure": {"cell": {"a": 4.732, "b": 4.733, "c": 9.486}, "sites": [["V", "2m", 0, 0.2512, 0], ["V", "2n", 0, 0.2463, 0.5], ["V", "2s", 0.5, 0, 0.1186], ["V", "2s", 0.5, 0, 0.3694], ["V", "4x", 0.2504, 0.5, 0.2504], ["Rh", "1f", 0.5, 0.5, 0], ["Ge", "1h", 0.5, 0.5, 0.5], ["Ge", "2q", 0, 0, 0.2514]], "relaxed_in": "r²SCAN", "before_relaxation": {"source": "a calculated one from the Alexandria database", "space_group": "Pmmm", "cell": {"a": 4.751, "b": 4.759, "c": 9.55}, "sites": [["V", "2m", 0, 0.251, 0], ["V", "2n", 0, 0.2457, 0.5], ["V", "2s", 0.5, 0, 0.12], ["V", "2s", 0.5, 0, 0.3698], ["V", "4x", 0.2499, 0.5, 0.2502], ["Rh", "1f", 0.5, 0.5, 0], ["Ge", "1h", 0.5, 0.5, 0.5], ["Ge", "2q", 0, 0, 0.2519]]}}, "notes_on_the_results": {"notes": ["The relaxed crystal is itself among the listed phases, one from Alexandria.", "No lower state came from starting with parallel or opposed spins."]}, "run_times": {"relaxation_and_ground_state": ["The learned potential PET-OMat, first guess at the structure, which DFT may not use (16 atoms): 12 s on 4 vCPUs (AMD EPYC).", "r²SCAN single point, 2 runs (16 atoms): 10 s (144 k-points, light settings) and 14 s (48 k-points, spin-polarised) on 4 vCPUs (AMD EPYC).", "r²SCAN single point, 19 runs: from 8 s to 38 s (both of those: 16 atoms, 144 k-points, spin-polarised, light settings) on 16 vCPUs (AMD EPYC), summing to 4.8 min.", "r²SCAN relaxation (16 atoms, 180 k-points, 6 steps): 11 s on 16 vCPUs (AMD EPYC).", "r²SCAN single point with band energies (16 atoms, 216 k-points, bands at 207 k-points): 21 s on 16 vCPUs (AMD EPYC).", "Together these used 87 vCPU-minutes."]}}